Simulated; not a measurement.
{"formula": "C14H17N5O", "space_group": "P-1", "property": "effective masses", "method": {"name": "r²SCAN+rVV10 without spin–orbit coupling or phonons, as the bare bands' conductivity masses, averaged over each edge's carriers at 300 K", "program": "The DFT code and BoltzTraP2 26.3.1"}, "notes": ["A carrier's mass is the harmonic mean over directions.", "The distance to the next band is the least at one k-point, among the states within 0.1 eV of the edge.", "A density-of-states mass gives the effective density of states at 300 K, and can lie under the conductivity mass where a band isn't parabolic.", "Values are capped at 50 mₑ. A heavier mass is only rough, and the interpolation's noise can make it far too light.", "Coordinates of k are in the reciprocal axes of the conventional cell.", "The remaining notes are on the crystal's structure and ground state.", "In a crystal of molecules, the gap in r²SCAN+rVV10 was typically 35 to 45% narrower than by G₀W₀ in our tests."], "values": {"electron_mass_mₑ": 15, "electron_masses_by_direction_mₑ": {"at 27° from the normal to the bc plane": 6.6, "at 7° from [110]": 20, "normal to the ab plane": "over 50"}, "electron_density_of_states_mass_mₑ": 10, "effective_density_of_conduction_states_at_300_K_per_cm3": 7.9e+20, "conduction_bottom_at": "near k = (0.1, 0.22, 0.43)", "distance_to_the_next_conduction_band_eV": 0.05, "hole_mass_mₑ": 9.1, "hole_masses_by_direction_mₑ": {"at 13° from the normal to the ac plane": 5.8, "at 13° from a": 6.4, "normal to the ab plane": "over 50"}, "hole_density_of_states_mass_mₑ": 7.9, "effective_density_of_valence_states_at_300_K_per_cm3": 5.6e+20, "valence_top_at": "near k = (0.12, −0.28, 0.2)", "distance_to_the_next_valence_band_eV": 0.16}, "structure": {"cell": {"a": 5.201, "b": 7.623, "c": 16.221, "alpha": 89.79, "beta": 88.16, "gamma": 87.8}, "sites": [["C", "2i", 0.0191, 0.2471, 0.3522], ["C", "2i", 0.02, 0.7361, 0.4936], ["C", "2i", 0.1015, 0.213, 0.6694], ["C", "2i", 0.116, 0.6772, 0.3477], ["C", "2i", 0.1272, 0.7, 0.7982], ["C", "2i", 0.1433, 0.2656, 0.1652], ["C", "2i", 0.1408, 0.2619, 0.0713], ["C", "2i", 0.1462, 0.6925, 0.7068], ["C", "2i", 0.1728, 0.6536, 0.4284], ["C", "2i", 0.1946, 0.1594, 0.5202], ["C", "2i", 0.2549, 0.1338, 0.6037], ["C", "2i", 0.3356, 0.7572, 0.106], ["C", "2i", 0.3982, 0.2471, 0.9358], ["C", "2i", 0.4069, 0.2496, 0.0295], ["H", "2i", 0.0274, 0.1519, 0.0515], ["H", "2i", 0.0377, 0.3807, 0.0493], ["H", "2i", 0.2072, 0.1829, 0.3483], ["H", "2i", 0.2337, 0.6138, 0.2994], ["H", "2i", 0.2076, 0.5752, 0.8217], ["H", "2i", 0.2243, 0.1405, 0.1882], ["H", "2i", 0.2539, 0.8011, 0.8195], ["H", "2i", 0.2698, 0.3676, 0.1856], ["H", "2i", 0.2216, 0.8737, 0.0878], ["H", "2i", 0.2283, 0.6428, 0.089], ["H", "2i", 0.309, 0.0978, 0.4707], ["H", "2i", 0.2861, 0.3628, 0.915], ["H", "2i", 0.2912, 0.1344, 0.916], ["H", "2i", 0.3372, 0.5708, 0.4447], ["H", "2i", 0.3466, 0.7592, 0.173], ["H", "2i", 0.5121, 0.1313, 0.0509], ["H", "2i", 0.5181, 0.3611, 0.0488], ["O", "2i", 0.4088, 0.059, 0.7193], ["N", "2i", 0.1008, 0.7078, 0.5747], ["N", "2i", 0.1997, 0.1652, 0.7403], ["N", "2i", 0.33, 0.6233, 0.5881], ["N", "2i", 0.3564, 0.6144, 0.6672], ["N", "2i", 0.4439, 0.0386, 0.6358]], "relaxed_in": "r²SCAN+rVV10", "starting_structure": "a measured one from the Crystallography Open Database"}, "ground_state": {"method": "r²SCAN+rVV10", "program": "dft", "energy_above_hull_meV_per_atom": 278, "magnetic_order": "none"}, "notes_on_the_results": {"notes": ["Electrons, whose edge lies at a point near k = (0.1, 0.22, 0.43): 6.56 mₑ at 27° from the normal to the bc plane, 19.6 at 7° from [110] and 16000 normal to the ab plane, with a harmonic mean of 14.7. Their density-of-states mass, with all bands and valleys, is 9.99 mₑ. At the edge's own wavevector, the next band lies 0.18 eV higher. Among the states within 0.1 eV of the edge, that vertical distance falls to about 0.05 eV.", "Holes, whose edge lies at a point near k = (0.12, −0.28, 0.2): 5.80 mₑ at 13° from the normal to the ac plane, 6.43 at 13° from a and 770 normal to the ab plane, with a harmonic mean of 9.11. Their density-of-states mass, with all bands and valleys, is 7.92 mₑ. At the edge's own wavevector, the next band lies 0.38 eV lower. Among the states within 0.1 eV of the edge, that vertical distance falls to about 0.16 eV.", "The remaining notes are on the crystal's structure and ground state.", "Its volume ends 6% smaller than in the measured structure from which it began. The calculation leaves out thermal and zero-point expansion."], "on_the_method": {"known_error": "We have no test on crystals of molecules or on bands as narrow as its electrons' and holes', whose masses depend strongly on the functional, and whose real carriers often hop as small polarons."}}, "run_times": {"this_property": ["r²SCAN+rVV10 single point with band energies, 6 runs (74 atoms, 18 k-points): from 10 s (bands at 2 k-points) to 2.9 min (bands at 320 k-points) on 16 vCPUs, summing to 6.9 min.", "BoltzTraP2, band interpolation and Boltzmann transport (74 atoms, 5 bands, 404 irreducible k-points): 3 s on 4 vCPUs (AMD EPYC).", "Together these used 1.8 vCPU-hours."]}}